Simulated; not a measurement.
{"formula": "Ba2Au7Zn", "space_group": "P-4m2", "property": "optical response and colour of a metal", "method": {"name": "r²SCAN", "program": "dft", "known_error": "In our tests on 21 metals, its reflectance near 633 nm missed the measured one by 4 percentage points in the median, but by 19 to 28 in copper, TiN and AuAl₂, and in an earlier test by 38 in VN."}, "notes": ["The spectrum is that of independent particles, without local fields or spin–orbit coupling. The free electrons' damping isn't calculated, but taken as 0.1 eV. The transitions between bands are smeared by 0.1 eV, and their lifetimes, which would smooth peaks and dips, are left out.", "A reflectance is a flat surface's at normal incidence, and the colour is that of its mirror reflection in daylight. They and ε are means over polarisations. The film is free-standing and has that mean ε, and the sunlight is AM1.5G. The sphere is far smaller than the wavelength, and a value for a range is a mean over photon energy.", "r²SCAN puts the filled d bands of Au too high, so any transitions from them begin too low, in a true metal by some tenths of an eV.", "The lowest plasmon is taken as the first energy at which ε₁ rises through zero with an ε₂ under 2, or under 5 if that zero is sharp."], "structure": {"cell": {"a": 4.664, "c": 11.134}, "sites": [["Ba", "2g", 0, 0.5, 0.244], ["Au", "1a", 0, 0, 0], ["Au", "1b", 0.5, 0.5, 0], ["Au", "1c", 0.5, 0.5, 0.5], ["Au", "2g", 0, 0.5, 0.6219], ["Au", "2g", 0, 0.5, 0.8621], ["Zn", "1d", 0, 0, 0.5]], "relaxed_in": "r²SCAN", "starting_structure": "a calculated one from the Alexandria database"}, "values": {"unscreened_plasma_energy_of_free_electrons_eV": 4.1, "least_unscreened_plasma_energy_over_polarisations_eV": 3.1, "polarisation_of_plasmon_and_onset": "across c", "lowest_plasmon_eV": null, "interband_onset_eV": null, "reflectance_percent": {"450 nm": 49, "550 nm": 54, "633 nm": 58, "650 nm": 59}, "permittivity_at_633_nm": {"ε1": -6.2, "ε2": 14}, "interband_ε2": {"0.5 eV": 41, "0.75 eV": 20, "1 eV": 32, "1.25 eV": 27, "1.5 eV": 21, "2 eV": 14, "3 eV": 7.5, "5 eV": 5.0}, "plasmonic_quality_−ε1/ε2_at_633_nm": 0.43, "colour_CIELAB": {"L*": 79, "a*": 3, "b*": 6, "C*": 6}, "sunlight_absorbed_by_an_opaque_piece_percent": 41, "daylight_through_a_10_nm_film_percent": 36, "width_of_hyperbolic_range_eV": 0.0, "absorption_of_a_small_sphere_in_water_um2_per_um3": {"400 to 700 nm": 26, "700 to 1350 nm": 6.3}, "mean_interband_ε2_from_800_to_2500_nm": 26}, "ground_state": {"method": "r²SCAN", "program": "dft", "energy_above_hull_meV_per_atom": 71, "magnetic_order": "none"}, "notes_on_the_results": {"notes": ["The free electrons' plasma energy is 4.10 eV (4.5 across c and 3.1 along c). The plasmon is given for light polarised across c, where the crystal conducts best. That polarisation's ε₁ first rises through zero at 7.43 eV, but with an ε₂ of 2.4 that is too damped to count as a plasmon. With such a loss a zero counts only if its width is under a fifth of its energy, and this one's width is more than that energy. That polarisation has no plasmon up to 20 eV.", "Up to 8 eV, the mean ε₂ of the transitions between bands has a local peak of 33 at 1.1 eV. For light polarised across c, the ε₂ of the transitions between bands is already over 1 at 0.3 eV, the lowest energy that is looked at, so no onset is given.", "At 633 nm, by axis, ε is −3.9 + 14i across c and −11 + 16i along c. Depending on the polarisation, it reflects 54% across c and 66% along c, a contrast of 12 points.", "The absorption of a small sphere of it in water has no strong, clear peak between 0.5 and 5 eV, but rises to 79 μm² per μm³ by 5 eV. The sphere's plasmon needs ε₁ near −3.5 and a small ε₂.", "From 3.21 eV to 4.65 eV, ε₁ is negative for one polarisation and positive for another, and that is the widest of several such stretches. But to count as hyperbolic it has to be larger in size than ε₂ in both, and no such range is 0.05 eV wide. Within that stretch it comes nearest at 3.72 eV, where ε is −1.7 + 6.6i across c and 1.1 + 5.9i along c."]}, "run_times": {"this_property": ["r²SCAN single point with independent-particle optics (10 atoms, 256 k-points, 128-point k-mesh for the optics, 162 bands, k·p interpolation between the k-points): 2.2 min on 4 vCPUs (Intel Xeon)."]}}